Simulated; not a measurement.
{"material": "amorphous Zr₆₃Hf₃₇ oxide", "family": "amorphous high-κ oxides", "design": {"base": "Hf", "second": "Zr", "second_percent": 63, "third": null, "third_percent": 0, "fourth": null, "fourth_percent": 0, "nitrogen": 0}, "nominal_atomic_percent": {"Hf": 12.33, "O": 66.67, "Zr": 21.0}, "method": "One cell of this glass, which learned potentials quenched from the melt and DFT then relaxed. One cell's values scatter about the glass's. Springs kept the hot anions from pairing. So fast a quench leaves more disorder than a real glass has, and the composition may really crystallise or unmix. VASP then calculated the cells in r²SCAN+rVV10 at one k-point, without spin. A cell counts as relaxed if no force is over 0.15 eV/Å. A learned potential proposes how the ions follow a strain or a field, and directions in which it slides are pinned. That can leave one cell's modulus a fifth too high. The moduli are Voigt's averages, an upper bound. Neighbours are counted within 1.32 times the cation's usual distance to its three nearest anions, and their means are over the cations. The mean bond length averages each kind of bond's median. The formation energy is from the elements' crystals and molecules, whose runs had their own cutoff and k-meshes, with no correction. The electrons' responses are plain r²SCAN's. The spectrum is of independent electrons on a finer mesh, with the empty bands raised by HSE06's shift. Tauc's line is fitted where α is 30,000 to 200,000 per cm, and no gap is given where it ends well below the cells' lowest transitions. The index is at 633 nm, from ε∞ in a finite field, with that spectrum's dispersion.", "check_against_measurements": {"summary": "Against measurements on dense films and bulk glasses of oxides and oxynitrides, this method's mean error, and its root-mean-square error in a change, were: density 1% low and 5% (45 cases); Young's modulus 18% low and 21% (29 cases); index 1% high and 3% (34 cases); dielectric constant κ 3% low and 37% (76 cases); Tauc gap 13% low and 23% (31 cases, and 1 with no value). Over amorphous materials of all sorts, they were 1% high and 2% for 50 bond lengths, and 1% high and 13% for 53 coordination numbers. No formation energy or thermal conductivity was compared.", "properties": {"density": {"bar": "met", "least_change_taken_as_resolved": "12%"}, "Young's modulus": {"bar": "missed, with an error in a change of 21% (23% among films), against a bar of 11% and 64% for predicting no change", "least_change_taken_as_resolved": "26%"}, "refractive index": {"bar": "missed, with an error in a change of 4.1% among films, against a bar of 3.5% and 19% for predicting no change", "least_change_taken_as_resolved": "7%"}, "dielectric constant κ": {"bar": "missed, with an error in a change of 37% (45% among films), against a bar of 15% and 90% for predicting no change", "least_change_taken_as_resolved": "57%"}, "Tauc gap": {"bar": "missed, with an error in a change of 23%, against a bar of 9% and 39% for predicting no change", "least_change_taken_as_resolved": "26%"}, "mean bond length": {"bar": "missed, with an error in a change of 2.7% among films, against a bar of 2% and 22% for predicting no change", "least_change_taken_as_resolved": "4%"}, "mean coordination number": {"bar": "missed, with an error in a change of 13% (15% among films), against a bar of 10% and 69% for predicting no change", "least_change_taken_as_resolved": "17%"}}}, "known_limit": "In the comparison with measurements, five of nine films with much La or Zr had a calculated κ of 1.6 to 1.8 times the measured one, though two of LaLuO₃ had a third too little. So a rise in κ that comes from adding either may not be real.", "atoms_in_the_cell": {"Hf": 13, "O": 68, "Zr": 21}, "density_g_per_cm3": 6.988, "youngs_modulus_gpa": 137.34, "mean_coordination": 6.5, "mean_bond_length_angstrom": 2.129, "formation_energy_ev_per_atom": -3.667, "static_dielectric_constant": 22.313, "refractive_index": 2.152, "tauc_gap_ev": 5.155, "bulk_modulus_gpa": 128.208, "shear_modulus_gpa": 51.965, "electronic_dielectric_constant": 4.48, "hse06_gap_between_levels_at_gamma_ev": 5.025, "failures": [], "structure_from_the_learned_potential": {"cubic_cell_side_angstrom": 10.837, "positions_angstrom": {"Hf": [[2.103, 0.276, 9.312], [8.688, 3.916, 2.933], [10.678, 10.116, 3.059], [5.727, 7.304, 6.768], [10.443, 1.417, 0.624], [2.547, 1.479, 6.209], [0.223, 4.173, 7.143], [6.749, 1.36, 3.461], [2.793, 8.189, 4.286], [7.857, 9.198, 4.824], [1.086, 3.265, 3.478], [7.157, 9.819, 8.506], [4.885, 2.112, 8.268]], "O": [[5.178, 2.541, 10.335], [1.702, 7.159, 10.657], [6.585, 9.736, 10.541], [10.213, 2.671, 9.641], [4.093, 4.754, 10.343], [4.89, 1.244, 4.035], [1.96, 9.545, 10.601], [2.521, 2.228, 4.359], [8.816, 8.311, 0.289], [7.917, 0.537, 4.97], [6.809, 7.471, 1.866], [5.572, 5.33, 5.659], [9.993, 5.306, 8.695], [1.85, 9.566, 2.834], [0.304, 7.956, 8.25], [8.845, 8.795, 8.526], [7.066, 2.981, 2.156], [10.146, 3.291, 1.404], [1.699, 10.732, 7.3], [0.972, 1.22, 2.61], [4.352, 8.113, 2.868], [6.453, 3.264, 7.616], [3.754, 3.175, 6.633], [0.151, 5.118, 3.021], [4.421, 0.731, 6.886], [0.663, 2.28, 6.543], [6.732, 7.523, 4.862], [6.598, 9.484, 6.57], [9.059, 3.138, 7.062], [0.095, 10.374, 9.203], [8.228, 5.088, 1.266], [2.157, 7.058, 2.413], [10.074, 2.876, 4.145], [1.326, 4.612, 5.289], [8.743, 0.7, 10.433], [9.861, 5.53, 6.179], [3.559, 6.218, 4.47], [5.378, 5.165, 2.093], [8.598, 5.788, 3.743], [1.52, 1.491, 0.005], [9.438, 8.266, 5.982], [6.249, 10.003, 3.912], [1.901, 5.099, 7.777], [6.06, 8.125, 8.62], [10.517, 10.053, 0.983], [10.282, 6.291, 0.573], [9.252, 0.799, 2.334], [2.979, 10.496, 4.834], [6.645, 0.462, 1.679], [1.535, 4.607, 10.381], [4.092, 6.34, 7.639], [7.464, 6.22, 7.274], [7.608, 3.119, 4.667], [4.126, 0.102, 9.49], [2.866, 2.232, 8.833], [3.856, 1.871, 1.471], [4.212, 7.471, 10.676], [4.271, 8.437, 5.743], [6.671, 5.838, 10.197], [10.537, 10.675, 5.102], [6.617, 0.926, 8.698], [1.271, 7.614, 5.385], [8.644, 9.251, 2.958], [10.49, 7.828, 3.083], [9.115, 0.426, 7.42], [7.817, 3.489, 10.086], [3.981, 10.244, 1.481], [2.181, 3.879, 1.898]], "Zr": [[10.634, 9.796, 7.227], [5.146, 0.558, 0.318], [2.898, 5.999, 9.4], [5.442, 6.566, 3.466], [2.946, 3.074, 0.044], [9.565, 4.461, 10.523], [8.244, 10.179, 1.062], [2.979, 0.645, 2.905], [3.002, 8.454, 1.15], [6.214, 4.257, 0.511], [1.249, 5.666, 1.347], [10.737, 6.444, 4.562], [8.826, 7.041, 1.981], [4.967, 10.338, 5.377], [6.179, 7.613, 10.716], [9.46, 1.615, 5.629], [3.32, 5.073, 6.15], [7.282, 4.382, 6.264], [8.384, 2.057, 8.789], [0.068, 8.601, 10.241], [9.324, 6.954, 7.647]]}}, "structure_relaxed_by_dft": {"cubic_cell_side_angstrom": 10.815, "positions_angstrom": {"Hf": [[2.094, 0.264, 9.287], [8.672, 3.923, 2.93], [10.664, 10.082, 3.047], [5.711, 7.295, 6.772], [10.415, 1.401, 0.616], [2.554, 1.46, 6.194], [0.226, 4.148, 7.118], [6.749, 1.377, 3.449], [2.796, 8.192, 4.3], [7.858, 9.184, 4.822], [1.058, 3.243, 3.455], [7.181, 9.823, 8.487], [4.885, 2.132, 8.236]], "O": [[5.159, 2.541, 10.3], [1.691, 7.151, 10.674], [6.574, 9.723, 10.512], [10.198, 2.649, 9.62], [4.066, 4.746, 10.294], [4.881, 1.25, 4.023], [1.948, 9.523, 10.581], [2.496, 2.219, 4.35], [8.796, 8.299, 0.279], [7.903, 0.547, 4.965], [6.797, 7.493, 1.853], [5.568, 5.33, 5.655], [9.979, 5.267, 8.665], [1.854, 9.548, 2.842], [0.327, 7.919, 8.247], [8.848, 8.751, 8.494], [7.069, 2.969, 2.113], [10.136, 3.277, 1.41], [1.707, 10.684, 7.275], [0.957, 1.217, 2.593], [4.347, 8.126, 2.887], [6.46, 3.269, 7.595], [3.754, 3.171, 6.612], [0.097, 5.101, 3.018], [4.423, 0.736, 6.871], [0.662, 2.248, 6.533], [6.719, 7.521, 4.862], [6.614, 9.474, 6.559], [9.048, 3.114, 7.039], [0.09, 10.352, 9.183], [8.217, 5.086, 1.264], [2.162, 7.04, 2.444], [10.029, 2.854, 4.146], [1.307, 4.599, 5.272], [8.711, 0.683, 10.402], [9.805, 5.482, 6.155], [3.565, 6.227, 4.469], [5.388, 5.166, 2.084], [8.55, 5.8, 3.742], [1.51, 1.483, 0.0], [9.443, 8.196, 5.939], [6.257, 9.99, 3.903], [1.893, 5.081, 7.755], [6.061, 8.133, 8.605], [10.489, 10.037, 0.987], [10.259, 6.292, 0.56], [9.202, 0.802, 2.327], [2.982, 10.476, 4.832], [6.606, 0.46, 1.679], [1.498, 4.603, 10.368], [4.076, 6.341, 7.627], [7.445, 6.218, 7.269], [7.562, 3.137, 4.625], [4.109, 0.086, 9.463], [2.849, 2.211, 8.789], [3.839, 1.882, 1.455], [4.198, 7.454, 10.659], [4.269, 8.433, 5.758], [6.666, 5.822, 10.17], [10.511, 10.621, 5.088], [6.59, 0.936, 8.691], [1.28, 7.587, 5.403], [8.637, 9.227, 2.958], [10.49, 7.813, 3.057], [9.07, 0.384, 7.417], [7.815, 3.473, 10.08], [3.972, 10.232, 1.473], [2.171, 3.886, 1.904]], "Zr": [[10.635, 9.746, 7.221], [5.135, 0.561, 0.293], [2.875, 6.01, 9.374], [5.44, 6.56, 3.468], [2.912, 3.073, 0.032], [9.57, 4.449, 10.509], [8.2, 10.161, 1.074], [2.99, 0.654, 2.898], [2.992, 8.442, 1.168], [6.203, 4.23, 0.502], [1.238, 5.666, 1.371], [10.701, 6.451, 4.572], [8.799, 7.029, 1.972], [4.981, 10.323, 5.373], [6.163, 7.601, 10.677], [9.462, 1.586, 5.632], [3.305, 5.065, 6.13], [7.289, 4.395, 6.235], [8.366, 2.058, 8.771], [0.058, 8.571, 10.237], [9.309, 6.917, 7.634]]}}, "run_times": ["melt and quench on the learned potential PET-MAD-S 1.6 (with VASP's single points, to correct its pressure), 6 runs (99 to 102 atoms): 5,651 to 7,674 s each on 4 vCPUs (AMD EPYC, Intel Xeon).", "r²SCAN+rVV10 relaxation in VASP, 6 runs (99 to 102 atoms): 286 to 479 s each on 16 vCPUs (AMD EPYC).", "r²SCAN response to a field in VASP, 4 runs (99 to 102 atoms): 1,575 to 2,517 s each on 16 vCPUs (AMD EPYC).", "r²SCAN+rVV10 force constants in VASP, 4 runs (99 to 102 atoms): 413 to 582 s each on 16 vCPUs (AMD EPYC, Intel Xeon).", "r²SCAN+rVV10 elastic constants in VASP, 6 runs (99 to 102 atoms): 880 to 1,472 s each on 16 vCPUs (AMD EPYC, Intel Xeon).", "HSE06 levels in VASP, 4 runs (99 to 102 atoms): 322 to 346 s each on 16 vCPUs (AMD EPYC).", "r²SCAN optical spectrum in VASP, 4 runs (99 to 102 atoms): 559 to 1,189 s each on 16 vCPUs (AMD EPYC, Intel Xeon)."]}